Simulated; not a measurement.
{"formula": "Fe6Ge2B", "space_group": "P-62m", "property": "magnetic ground state among collinear orders", "method": {"name": "r²SCAN", "program": "dft", "known_error": "On metals of V to Ni other than oxides and halides in our tests, it told rightly whether a magnet has a net moment or is an antiferromagnet in 82 of 96, made strong magnets' net moments 14% too large on average, and gave moments to 13 of 22 that have no magnetic order. Its competing phases and elements may have used one too. Put on one zero, their energies agreed within 0.13 meV per atom in nine of ten, but about one magnetic run in fifty ended in another state."}, "notes": ["The moments are spins alone, and a site's is that within a sphere whose radius is about 0.4 of its atom's shortest bond.", "A label such as Fe1 counts that element's sites, in the structure's order.", "Moments that are too large can reverse the polarisation's sign, as they do in iron.", "r²SCAN puts the magnetic metals Cr, Fe and Co too low in energy beside many of their compounds, so one that has been made can seem unstable, most of all where that element is among its competing phases.", "In our tests r²SCAN made most magnetic metals' net moments too large, a few by over half. A weak moment can be several times too large, and even a large one may not be real."], "caution": "Some of these results are doubtful; see the notes after them.", "values": {"magnetic_order": "ferromagnetic", "kind_of_order_is_decided_in_this_method": true, "net_moment_μB_per_formula_unit": 13.71, "magnetisation_T": 1.56, "site_moments_μB": {"Fe1": 2.26, "Fe2": 2.51, "Ge": -0.09, "B": -0.2}, "spin_polarisation_at_fermi_level_percent": -72, "list_of_orders": [{"order": "parallel spins", "energy_meV_per_magnetic_atom": 0}, {"order": "spins opposed in none of the Fe1–Fe2 pairs at 2.53 Å, none of the Fe1–Fe1 pairs at 2.59 Å and 2/3 of the Fe1–Fe2 pairs at 2.88 Å", "energy_meV_per_magnetic_atom": 49}, {"order": "spins opposed in 1/3 of the Fe1–Fe2 pairs at 2.53 Å, 2/3 of the Fe1–Fe1 pairs at 2.59 Å and all of the Fe1–Fe2 pairs at 2.88 Å", "energy_meV_per_magnetic_atom": 233}, {"order": "spins opposed in all of the Fe1–Fe2 pairs at 2.53 Å, none of the Fe1–Fe1 pairs at 2.59 Å and 1/3 of the Fe1–Fe2 pairs at 2.88 Å", "energy_meV_per_magnetic_atom": 425}]}, "structure": {"cell": {"a": 6.287, "c": 2.991}, "sites": [["Fe", "3f", 0.2376, 0, 0], ["Fe", "3g", 0.6295, 0, 0.5], ["Ge", "2c", "1/3", "2/3", 0], ["B", "1b", 0, 0, 0.5]], "relaxed_in": "r²SCAN", "starting_structure": "a calculated one from the Open Quantum Materials Database"}, "ground_state": {"method": "r²SCAN", "program": "dft", "energy_above_hull_meV_per_atom": 22}, "notes_on_the_results": {"notes": ["By their coarse meshes of k-points, the list's energies can be several meV off.", "The polarisation is averaged over about 0.1 eV, and is negative since it favours the minority spin.", "This is the lowest state found from 15 collinear starts. The list's distances and energies, per Fe, are from rougher runs with fewer k-points, on the structure relaxed from parallel spins. With the two compared states relaxed and with the full k-points, the best other state lies 38 meV per Fe higher. The list leaves out further states, from +252 up."]}}